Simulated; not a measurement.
{"material": "CaSn₃ on Si(001)", "family": "metallic compounds on silicon and germanium", "design": {"semiconductor": "Si", "face": "(001)", "contact": "CaSn3"}, "name": "CaSn₃ on Si(001)", "semiconductor": "Si", "semiconductor_face": "(001)", "contact": "CaSn3", "contact_structure": "relaxed from COD 5910066", "contact_space_group": "Pm-3m", "spin": "none, so any magnetic order is left out", "terminating_element": null, "segregated_element": null, "method": "Periodic cells of alternating semiconductor and contact, each with two interfaces and its own orientation of the contact, which takes the strain. The learned potential PET-MAD chose each cell's endings and arrangement. Our DFT code then relaxed all but the semiconductor's middle in r²SCAN (PAW, 480 eV). A barrier joins r²SCAN's Fermi level to the bulk's HSE06 band edges through the electrostatic potential in that middle, with spin–orbit coupling in the valence edge. It and the interface energy are means of the cell's two interfaces. The interface energy is against the bulk semiconductor and the strained contact, whose strain energy is the learned potential's, at the chemical potentials given, which are in the middle of any range that is left free, and against the pure element for any added atoms. That with no reservoir has each cell at the potentials that favour it least, of those that the two crystals allow. A relaxation has settled once its forces are under 0.12 eV/Å and the next step promises under 0.03 eV, or once they are under 0.35 eV/Å and two steps have gained under 0.03 eV.", "check_against_measurements": {"summary": "This method failed its comparison with measurements on such contacts. Against published barriers of 12 compound contacts on Si and Ge, half of them sputtered nitrides and most with one reading, it was 0.30 eV off (root mean square). The difference between two contacts was 0.36 eV off, which is worse than the 0.26 eV of predicting none, and had the right sign in only 7 of 18 pairs that differ by 0.2 eV or more. Three of the nitrides, including the worst miss, had an amorphous layer at the interface, which the calculation lacks, but it fails without them too. SiGe and interface energies are unchecked. So these values are this method's, and aren't known to be a real contact's.", "properties": {}}, "notes": ["every interface is clean and at 0 K; the search lets the outer 3 to 4 Å of each crystal mix, which for a reactive metal can take up most or all of the contact, as that may be only 11 Å thick", "the search is short and can miss the lowest arrangement, and the barriers have no image lowering or band bending", "the k-mesh is shifted to leave out the zone's centre, so states at a band's very edge aren't sampled; a negative barrier means that the Fermi level lies in the band, and its size is rough", "VASP supplied the band edges' small steps from the k-mesh to the true extrema, and the spin–orbit shift"], "electron_barrier_eV": 0.24, "hole_barrier_eV": 0.88, "hse06_band_gap_eV": 1.12, "interface_energy_J_per_m2": 0.53, "interface_energy_with_no_reservoir_J_per_m2": 0.94, "values_are": "means over the cells", "cells_without_a_result": 0, "barrier_standard_error_eV": 0.1, "barrier_standard_error_is": "from the 0.14 eV by which such a contact's cells usually scatter", "chemical_potentials_against_the_elements_eV": {"Si": 0.0, "Ca": -0.9, "Sn": -0.3}, "cells": [{"contact_face": "(110)", "contact_strains_percent": [-0.6, -6.3], "area_angstrom2": 88.8, "formula": "Ca19Si99Sn39", "electron_barrier_eV": 0.21, "hole_barrier_eV": 0.91, "interface_energy_J_per_m2": 0.45, "k_mesh": [4, 2, 1], "largest_force_eV_per_angstrom": 0.084, "relaxation_settled": true, "thickest_mixed_layer_angstrom": 0.5, "contact_atoms": 58, "contact_atoms_over_3.6_angstrom_from_the_semiconductors": 42, "structure_from_the_learned_potential": {"lattice_angstrom": [[7.693, 0.0, 0.0], [0.0, 11.539, 0.0], [-2.316, 4.446, 40.604]], "species": ["Sn", "Sn", "Sn", "Sn", "Sn", "Ca", "Sn", "Ca", "Sn", "Ca", "Sn", "Ca", "Si", "Sn", "Si", "Si", "Ca", "Si", "Si", "Si", "Si", "Si", "Si", "Si", "Si", "Si", "Si", "Si", "Si", "Si", "Si", "Si", "Si", "Si", "Si", "Si", "Si", "Si", "Si", "Si", "Si", "Si", "Si", "Si", "Si", "Si", "Si", "Si", "Si", "Si", "Si", "Si", "Si", "Si", "Si", "Si", "Si", "Si", "Si", "Si", "Si", "Si", "Si", "Si", "Si", "Si", "Si", "Si", "Si", "Si", "Si", "Si", "Si", "Si", "Si", "Si", "Si", "Si", "Si", "Si", "Si", "Si", "Si", "Si", "Si", "Si", "Si", "Si", "Si", "Si", "Si", "Si", "Si", "Si", "Si", "Si", "Si", "Si", "Si", "Si", "Si", "Si", "Si", "Si", "Si", "Si", "Si", "Si", "Si", "Si", "Si", "Si", "Si", "Ca", "Ca", "Sn", "Sn", "Ca", "Ca", "Ca", "Sn", "Sn", "Sn", "Sn", "Sn", "Sn", "Sn", "Sn", "Sn", "Sn", "Ca", "Ca", "Ca", "Sn", "Sn", "Sn", "Sn", "Sn", "Sn", "Sn", "Sn", "Sn", "Ca", "Ca", "Ca", "Sn", "Sn", "Sn", "Sn", "Sn", "Sn", "Sn", "Sn", "Sn", "Ca", "Ca", "Ca"], "cartesian_positions_angstrom": [[0.509, 9.604, -14.431], [2.872, 5.516, -13.836], [2.922, 11.5, -14.054], [7.452, 4.442, -13.354], [5.194, 7.368, -13.334], [4.795, 2.445, -13.302], [0.37, 1.596, -12.989], [5.85, 10.532, -12.492], [2.941, 9.082, -12.331], [0.331, 7.272, -11.737], [5.353, 5.035, -11.314], [2.134, 3.811, -11.065], [3.904, 1.334, -10.321], [0.016, 1.1, -10.262], [7.68, 9.94, -10.201], [3.774, 10.401, -10.078], [3.833, 7.341, -9.877], [1.289, 5.828, -8.951], [5.77, 9.741, -8.83], [5.67, 1.837, -8.847], [6.506, 5.752, -8.899], [1.86, 9.732, -8.785], [2.086, 1.786, -8.822], [1.894, 3.876, -7.607], [5.845, 3.852, -7.585], [5.819, 7.694, -7.571], [1.867, 7.696, -7.518], [5.749, 0.026, -7.369], [1.925, 11.544, -7.327], [3.85, -0.002, -6.042], [3.863, 3.883, -6.219], [3.855, 7.662, -6.182], [-0.018, 0.009, -6.06], [0.018, 3.812, -6.144], [-0.014, 7.721, -6.113], [3.846, 1.923, -4.76], [3.846, 5.77, -4.76], [3.846, 9.616, -4.76], [0.0, 1.923, -4.76], [0.0, 5.77, -4.76], [0.0, 9.616, -4.76], [5.77, 9.616, -3.4], [5.77, 1.923, -3.4], [5.77, 5.77, -3.4], [1.923, 9.616, -3.4], [1.923, 1.923, -3.4], [1.923, 5.77, -3.4], [5.77, 11.539, -2.04], [5.77, 3.846, -2.04], [5.77, 7.693, -2.04], [1.923, 11.539, -2.04], [1.923, 3.846, -2.04], [1.923, 7.693, -2.04], [0.0, 7.693, -0.68], [0.0, 0.0, -0.68], [0.0, 3.846, -0.68], [3.846, 7.693, -0.68], [3.846, 0.0, -0.68], [3.846, 3.846, -0.68], [0.0, 9.616, 0.68], [0.0, 1.923, 0.68], [0.0, 5.77, 0.68], [3.846, 9.616, 0.68], [3.846, 1.923, 0.68], [3.846, 5.77, 0.68], [1.923, 5.77, 2.04], [1.923, 9.616, 2.04], [1.923, 1.923, 2.04], [5.77, 5.77, 2.04], [5.77, 9.616, 2.04], [5.77, 1.923, 2.04], [1.923, 7.693, 3.4], [1.923, 11.539, 3.4], [1.923, 3.846, 3.4], [5.77, 7.693, 3.4], [5.77, 11.539, 3.4], [5.77, 3.846, 3.4], [3.846, 3.846, 4.76], [3.846, 7.693, 4.76], [3.846, 0.0, 4.76], [0.0, 3.846, 4.76], [0.0, 7.693, 4.76], [0.0, 0.0, 4.76], [3.814, 5.774, 6.128], [3.841, 9.612, 6.12], [3.843, 1.919, 6.114], [7.714, 5.772, 6.136], [7.699, 9.611, 6.123], [7.696, 1.925, 6.119], [5.757, 5.782, 7.433], [5.767, 9.54, 7.466], [5.766, 1.998, 7.463], [1.927, 1.869, 7.484], [1.926, 9.644, 7.5], [1.923, 5.757, 7.569], [5.797, 11.535, 8.663], [1.937, 3.734, 8.865], [5.734, 3.943, 8.853], [1.902, 7.773, 8.892], [5.744, 7.615, 8.878], [1.937, 11.528, 8.943], [4.025, 0.041, 10.168], [7.675, 3.821, 10.174], [7.563, 11.482, 10.19], [7.662, 7.71, 10.269], [3.818, 7.684, 10.281], [3.835, 3.838, 10.282], [0.645, 5.729, 11.438], [6.993, 1.915, 11.445], [4.567, 9.681, 11.517], [3.1, 5.742, 11.592], [4.519, 1.917, 11.588], [7.116, 9.606, 11.642], [2.008, 0.194, 12.369], [5.058, 7.242, 13.155], [6.957, 4.95, 13.608], [0.566, 2.412, 13.869], [6.107, -0.024, 13.876], [0.956, 7.793, 13.948], [3.62, 3.75, 13.94], [3.479, 9.704, 14.177], [6.045, 8.691, 15.856], [3.492, 0.816, 15.75], [0.832, 10.508, 15.999], [6.022, 2.693, 15.957], [3.449, 6.578, 16.007], [1.007, 4.849, 15.972], [3.5, 3.826, 17.692], [5.978, 11.545, 17.528], [0.941, 7.705, 17.508], [0.99, 1.856, 17.646], [3.525, 9.584, 17.769], [6.128, 5.733, 17.579], [0.87, 10.472, 19.383], [3.362, 0.844, 19.601], [3.453, 6.577, 19.265], [5.948, 8.47, 19.541], [5.988, 2.786, 19.326], [0.799, 4.605, 19.571], [0.86, 1.854, 21.203], [3.401, 9.602, 21.146], [5.959, 5.752, 21.128], [6.054, 11.45, 21.063], [0.97, 7.553, 21.032], [3.495, 3.804, 21.186], [5.915, 8.463, 22.805], [0.694, 10.303, 22.973], [0.778, 4.579, 22.822], [3.156, 6.527, 23.271], [3.435, 0.82, 22.791], [5.892, 2.604, 23.071], [6.086, 11.231, 24.959], [0.702, 7.715, 24.646], [3.262, 3.8, 24.693], [3.392, 9.632, 24.58], [5.951, 5.609, 24.523], [1.012, 1.544, 24.684]]}, "structure_relaxed_in_r2scan": {"lattice_angstrom": [[7.693, 0.0, 0.0], [0.0, 11.539, 0.0], [-2.387, 4.474, 40.621]], "species": ["Sn", "Sn", "Sn", "Sn", "Sn", "Ca", "Sn", "Ca", "Sn", "Ca", "Sn", "Ca", "Si", "Sn", "Si", "Si", "Ca", "Si", "Si", "Si", "Si", "Si", "Si", "Si", "Si", "Si", "Si", "Si", "Si", "Si", "Si", "Si", "Si", "Si", "Si", "Si", "Si", "Si", "Si", "Si", "Si", "Si", "Si", "Si", "Si", "Si", "Si", "Si", "Si", "Si", "Si", "Si", "Si", "Si", "Si", "Si", "Si", "Si", "Si", "Si", "Si", "Si", "Si", "Si", "Si", "Si", "Si", "Si", "Si", "Si", "Si", "Si", "Si", "Si", "Si", "Si", "Si", "Si", "Si", "Si", "Si", "Si", "Si", "Si", "Si", "Si", "Si", "Si", "Si", "Si", "Si", "Si", "Si", "Si", "Si", "Si", "Si", "Si", "Si", "Si", "Si", "Si", "Si", "Si", "Si", "Si", "Si", "Si", "Si", "Si", "Si", "Si", "Si", "Ca", "Ca", "Sn", "Sn", "Ca", "Ca", "Ca", "Sn", "Sn", "Sn", "Sn", "Sn", "Sn", "Sn", "Sn", "Sn", "Sn", "Ca", "Ca", "Ca", "Sn", "Sn", "Sn", "Sn", "Sn", "Sn", "Sn", "Sn", "Sn", "Ca", "Ca", "Ca", "Sn", "Sn", "Sn", "Sn", "Sn", "Sn", "Sn", "Sn", "Sn", "Ca", "Ca", "Ca"], "cartesian_positions_angstrom": [[0.537, 9.559, -14.448], [2.923, 5.488, -13.94], [2.875, 11.513, -14.019], [7.401, 4.45, -13.256], [5.191, 7.346, -13.308], [4.796, 2.46, -13.343], [0.289, 1.587, -13.004], [5.858, 10.542, -12.558], [2.954, 9.081, -12.347], [0.361, 7.259, -11.839], [5.288, 5.037, -11.29], [2.09, 3.786, -11.081], [3.919, 1.316, -10.339], [0.034, 1.069, -10.267], [7.681, 9.906, -10.217], [3.798, 10.396, -10.067], [3.824, 7.357, -9.867], [1.26, 5.825, -8.933], [5.783, 9.736, -8.818], [5.689, 1.836, -8.868], [6.478, 5.758, -8.882], [1.863, 9.733, -8.799], [2.102, 1.783, -8.825], [1.89, 3.87, -7.603], [5.837, 3.843, -7.583], [5.819, 7.695, -7.546], [1.861, 7.695, -7.516], [5.751, 0.032, -7.379], [1.928, 11.542, -7.337], [3.853, -0.002, -6.044], [3.859, 3.88, -6.217], [3.847, 7.666, -6.174], [-0.018, 0.009, -6.063], [0.014, 3.806, -6.148], [-0.011, 7.722, -6.107], [3.846, 1.923, -4.76], [3.846, 5.77, -4.76], [3.846, 9.616, -4.76], [0.0, 1.923, -4.76], [0.0, 5.77, -4.76], [0.0, 9.616, -4.76], [5.77, 9.616, -3.4], [5.77, 1.923, -3.4], [5.77, 5.77, -3.4], [1.923, 9.616, -3.4], [1.923, 1.923, -3.4], [1.923, 5.77, -3.4], [5.77, 11.539, -2.04], [5.77, 3.846, -2.04], [5.77, 7.693, -2.04], [1.923, 11.539, -2.04], [1.923, 3.846, -2.04], [1.923, 7.693, -2.04], [0.0, 7.693, -0.68], [0.0, 0.0, -0.68], [0.0, 3.846, -0.68], [3.846, 7.693, -0.68], [3.846, 0.0, -0.68], [3.846, 3.846, -0.68], [0.0, 9.616, 0.68], [0.0, 1.923, 0.68], [0.0, 5.77, 0.68], [3.846, 9.616, 0.68], [3.846, 1.923, 0.68], [3.846, 5.77, 0.68], [1.923, 5.77, 2.04], [1.923, 9.616, 2.04], [1.923, 1.923, 2.04], [5.77, 5.77, 2.04], [5.77, 9.616, 2.04], [5.77, 1.923, 2.04], [1.923, 7.693, 3.4], [1.923, 11.539, 3.4], [1.923, 3.846, 3.4], [5.77, 7.693, 3.4], [5.77, 11.539, 3.4], [5.77, 3.846, 3.4], [3.846, 3.846, 4.76], [3.846, 7.693, 4.76], [3.846, 0.0, 4.76], [0.0, 3.846, 4.76], [0.0, 7.693, 4.76], [0.0, 0.0, 4.76], [3.81, 5.775, 6.13], [3.84, 9.612, 6.12], [3.842, 1.918, 6.114], [7.722, 5.773, 6.139], [7.7, 9.611, 6.125], [7.694, 1.926, 6.119], [5.758, 5.782, 7.426], [5.766, 9.542, 7.468], [5.763, 2.002, 7.466], [1.925, 1.874, 7.485], [1.927, 9.642, 7.505], [1.926, 5.763, 7.582], [5.792, 11.54, 8.663], [1.937, 3.742, 8.864], [5.73, 3.946, 8.847], [1.905, 7.772, 8.901], [5.746, 7.614, 8.875], [1.931, 11.531, 8.939], [4.025, 0.066, 10.162], [7.671, 3.825, 10.17], [7.546, 11.5, 10.188], [7.66, 7.706, 10.263], [3.826, 7.686, 10.279], [3.837, 3.839, 10.275], [0.654, 5.728, 11.428], [6.981, 1.931, 11.447], [4.573, 9.698, 11.507], [3.082, 5.741, 11.566], [4.521, 1.928, 11.595], [7.102, 9.609, 11.623], [2.006, 0.143, 12.388], [5.048, 7.239, 13.129], [6.983, 4.962, 13.641], [0.596, 2.41, 13.826], [6.094, -0.036, 13.911], [0.958, 7.794, 13.979], [3.607, 3.762, 13.968], [3.493, 9.678, 14.24], [6.038, 8.645, 15.846], [3.521, 0.824, 15.79], [0.845, 10.551, 15.968], [6.072, 2.724, 15.95], [3.454, 6.638, 15.984], [0.989, 4.872, 16.047], [3.514, 3.799, 17.675], [5.989, 11.549, 17.55], [0.924, 7.711, 17.518], [1.001, 1.846, 17.626], [3.509, 9.58, 17.772], [6.079, 5.731, 17.594], [0.888, 10.479, 19.393], [3.348, 0.822, 19.619], [3.467, 6.62, 19.312], [5.944, 8.489, 19.497], [6.029, 2.787, 19.337], [0.804, 4.6, 19.557], [0.864, 1.841, 21.238], [3.403, 9.553, 21.152], [5.96, 5.75, 21.157], [6.031, 11.428, 21.073], [0.928, 7.556, 21.024], [3.486, 3.796, 21.125], [5.955, 8.463, 22.832], [0.715, 10.35, 22.988], [0.806, 4.572, 22.858], [3.17, 6.552, 23.205], [3.474, 0.837, 22.866], [5.885, 2.633, 23.05], [6.063, 11.23, 24.94], [0.707, 7.717, 24.587], [3.294, 3.739, 24.608], [3.409, 9.6, 24.59], [5.931, 5.584, 24.535], [0.969, 1.578, 24.716]]}}, {"contact_face": "(100)", "contact_strains_percent": [2.7, 2.7], "area_angstrom2": 118.4, "formula": "Ca22Si136Sn50", "electron_barrier_eV": 0.26, "hole_barrier_eV": 0.86, "interface_energy_J_per_m2": 0.61, "k_mesh": [4, 4, 1], "largest_force_eV_per_angstrom": 0.085, "relaxation_settled": true, "thickest_mixed_layer_angstrom": 0.2, "contact_atoms": 72, "contact_atoms_over_3.6_angstrom_from_the_semiconductors": 50, "structure_from_the_learned_potential": {"lattice_angstrom": [[7.693, 7.693, 0.0], [-7.693, 7.693, 0.0], [-1.084, 1.274, 40.341]], "species": ["Sn", "Sn", "Sn", "Sn", "Sn", "Sn", "Sn", "Sn", "Sn", "Sn", "Ca", "Sn", "Sn", "Ca", "Sn", "Sn", "Ca", "Sn", "Ca", "Ca", "Si", "Si", "Si", "Si", "Si", "Si", "Si", "Si", "Ca", "Si", "Si", "Si", "Si", "Si", "Si", "Si", "Si", "Si", "Si", "Si", "Si", "Si", "Si", "Si", "Si", "Si", "Si", "Si", "Si", "Si", "Si", "Si", "Si", "Si", "Si", "Si", "Si", "Si", "Si", "Si", "Si", "Si", "Si", "Si", "Si", "Si", "Si", "Si", "Si", "Si", "Si", "Si", "Si", "Si", "Si", "Si", "Si", "Si", "Si", "Si", "Si", "Si", "Si", "Si", "Si", "Si", "Si", "Si", "Si", "Si", "Si", "Si", "Si", "Si", "Si", "Si", "Si", "Si", "Si", "Si", "Si", "Si", "Si", "Si", "Si", "Si", "Si", "Si", "Si", "Si", "Si", "Si", "Si", "Si", "Si", "Si", "Si", "Si", "Si", "Si", "Si", "Si", "Si", "Si", "Si", "Si", "Si", "Si", "Si", "Si", "Si", "Si", "Si", "Si", "Si", "Si", "Si", "Si", "Si", "Si", "Si", "Si", "Si", "Si", "Si", "Si", "Si", "Si", "Si", "Ca", "Si", "Si", "Si", "Si", "Si", "Si", "Si", "Si", "Ca", "Ca", "Sn", "Ca", "Sn", "Sn", "Ca", "Sn", "Sn", "Ca", "Sn", "Sn", "Sn", "Sn", "Sn", "Sn", "Sn", "Sn", "Sn", "Sn", "Ca", "Sn", "Ca", "Sn", "Ca", "Sn", "Ca", "Sn", "Ca", "Sn", "Sn", "Sn", "Sn", "Sn", "Sn", "Sn", "Sn", "Sn", "Sn", "Sn", "Ca", "Sn", "Ca", "Sn", "Ca", "Sn", "Ca", "Sn", "Ca", "Sn"], "cartesian_positions_angstrom": [[3.247, 7.367, -15.026], [0.087, 13.763, -15.036], [-0.177, 5.873, -14.993], [6.266, 8.828, -14.915], [-3.127, 4.596, -14.93], [4.431, 4.337, -14.748], [1.42, 10.252, -14.864], [1.59, 2.787, -14.593], [-1.361, 8.857, -14.636], [-4.693, 7.382, -14.662], [3.909, 9.812, -12.972], [5.117, 6.63, -12.715], [-3.769, 9.654, -12.78], [-0.694, 11.638, -12.819], [-0.701, 3.359, -12.668], [2.542, 12.86, -12.639], [1.935, 5.527, -12.551], [0.713, 8.619, -12.278], [-1.952, 6.492, -12.273], [-7.238, 7.78, -12.186], [-0.028, 5.004, -10.232], [0.054, 12.874, -10.241], [3.9, 4.961, -10.222], [-3.826, 10.268, -10.174], [0.069, 10.311, -10.176], [-3.888, 5.133, -10.145], [-0.02, 2.551, -10.128], [3.867, 10.448, -10.108], [3.796, 7.73, -10.03], [-1.879, 9.723, -8.931], [1.899, 5.597, -8.923], [1.938, 2.01, -8.904], [-1.911, 5.664, -8.907], [-1.871, 13.307, -8.884], [1.908, 13.352, -8.836], [1.928, 9.804, -8.81], [-1.911, 2.065, -8.808], [-1.911, 7.701, -7.648], [1.9, 7.681, -7.603], [-5.761, 7.696, -7.61], [5.775, 7.676, -7.581], [1.934, 3.819, -7.401], [-1.925, 11.509, -7.395], [-1.922, 3.883, -7.363], [1.914, 11.577, -7.319], [0.018, 0.0, -6.183], [0.013, 3.852, -6.072], [3.853, 11.545, -6.049], [-3.832, 7.694, -6.201], [-3.843, 11.536, -6.074], [3.838, 7.685, -6.185], [-0.021, 7.691, -6.192], [-0.021, 11.539, -6.053], [0.0, 1.923, -4.76], [0.0, 5.77, -4.76], [-3.846, 5.77, -4.76], [-3.846, 9.616, -4.76], [3.846, 5.77, -4.76], [3.846, 9.616, -4.76], [0.0, 9.616, -4.76], [0.0, 13.462, -4.76], [-5.77, 5.77, -3.4], [1.923, 1.923, -3.4], [-1.923, 1.923, -3.4], [-1.923, 5.77, -3.4], [-1.923, 9.616, -3.4], [5.77, 5.77, -3.4], [1.923, 5.77, -3.4], [1.923, 9.616, -3.4], [-5.77, 7.693, -2.04], [1.923, 3.846, -2.04], [-1.923, 3.846, -2.04], [-1.923, 7.693, -2.04], [-1.923, 11.539, -2.04], [5.77, 7.693, -2.04], [1.923, 7.693, -2.04], [1.923, 11.539, -2.04], [3.846, 11.539, -0.68], [-3.846, 7.693, -0.68], [0.0, 0.0, -0.68], [0.0, 3.846, -0.68], [0.0, 7.693, -0.68], [0.0, 11.539, -0.68], [3.846, 3.846, -0.68], [3.846, 7.693, -0.68], [-3.846, 5.77, 0.68], [-3.846, 9.616, 0.68], [0.0, 1.923, 0.68], [0.0, 5.77, 0.68], [0.0, 9.616, 0.68], [0.0, 13.462, 0.68], [3.846, 5.77, 0.68], [3.846, 9.616, 0.68], [-1.923, 1.923, 2.04], [-1.923, 5.77, 2.04], [1.923, 13.462, 2.04], [-5.77, 9.616, 2.04], [1.923, 5.77, 2.04], [1.923, 9.616, 2.04], [-1.923, 9.616, 2.04], [5.77, 5.77, 2.04], [-1.923, 3.846, 3.4], [-1.923, 7.693, 3.4], [-5.77, 7.693, 3.4], [1.923, 3.846, 3.4], [1.923, 7.693, 3.4], [1.923, 11.539, 3.4], [-1.923, 11.539, 3.4], [5.77, 7.693, 3.4], [0.0, 0.0, 4.76], [0.0, 3.846, 4.76], [-3.846, 3.846, 4.76], [-3.846, 7.693, 4.76], [3.846, 3.846, 4.76], [3.846, 7.693, 4.76], [0.0, 7.693, 4.76], [0.0, 11.539, 4.76], [0.032, 1.923, 6.121], [0.022, 5.766, 6.127], [-3.881, 5.774, 6.124], [-3.865, 9.614, 6.126], [3.813, 5.764, 6.117], [3.797, 9.619, 6.118], [0.035, 9.618, 6.128], [0.034, 13.461, 6.121], [5.755, 9.615, 7.376], [-1.924, 13.437, 7.385], [-1.936, 5.772, 7.41], [-1.913, 9.611, 7.416], [1.921, 5.779, 7.564], [-5.76, 9.599, 7.561], [1.924, 13.441, 7.577], [1.917, 9.626, 7.588], [5.737, 7.68, 8.66], [-1.964, 3.834, 8.705], [-1.893, 11.532, 8.736], [-1.896, 7.692, 8.743], [1.943, 3.841, 8.953], [1.922, 7.692, 8.986], [-5.763, 7.671, 8.982], [1.915, 11.547, 9.026], [-0.148, 3.853, 10.156], [7.503, 7.698, 10.172], [3.965, 7.671, 10.188], [-3.681, 11.568, 10.24], [-3.738, 3.844, 10.268], [-3.677, 7.67, 10.265], [-0.093, 7.701, 10.26], [-0.115, 11.588, 10.286], [1.897, 1.912, 11.448], [-0.825, 1.942, 11.457], [-0.657, 5.739, 11.476], [4.492, 9.558, 11.514], [-0.719, 13.53, 11.536], [-0.649, 9.635, 11.522], [4.414, 5.808, 11.58], [-3.032, 9.641, 11.574], [-3.109, 5.739, 11.574], [1.74, 6.208, 13.539], [3.07, 11.499, 13.626], [0.943, 14.135, 13.667], [-3.65, 7.72, 13.909], [4.311, 8.249, 13.98], [-1.518, 5.008, 13.986], [-2.098, 12.702, 14.15], [-0.195, 9.6, 14.167], [2.788, 3.188, 14.235], [-0.347, 1.898, 14.342], [0.646, 11.964, 15.978], [2.08, 8.72, 16.005], [-1.024, 7.201, 16.012], [6.949, 7.101, 16.251], [-2.554, 10.16, 16.136], [4.861, 10.195, 16.286], [0.637, 4.278, 16.273], [-4.014, 5.587, 16.352], [3.413, 5.653, 16.368], [-5.602, 8.8, 16.403], [-1.824, 12.553, 18.426], [1.266, 14.117, 18.593], [-3.327, 8.039, 18.574], [-0.29, 9.551, 18.691], [2.643, 11.058, 18.557], [-1.925, 4.934, 18.606], [1.158, 6.566, 18.554], [4.324, 8.006, 18.563], [-0.358, 1.941, 18.51], [2.79, 3.399, 18.557], [6.665, 7.177, 20.777], [0.38, 11.795, 20.879], [-2.474, 10.306, 20.886], [-1.128, 7.097, 20.842], [-3.974, 5.63, 20.905], [4.993, 10.171, 20.846], [2.069, 8.742, 20.85], [3.529, 5.599, 20.882], [0.647, 4.116, 20.819], [-5.78, 8.583, 20.844], [-1.898, 12.59, 23.29], [1.183, 14.19, 23.164], [-3.491, 8.152, 23.145], [-0.323, 9.458, 23.163], [2.756, 11.129, 23.191], [-1.859, 4.951, 23.153], [1.172, 6.415, 23.18], [4.344, 7.958, 23.11], [-0.246, 1.978, 23.119], [2.784, 3.433, 23.003]]}, "structure_relaxed_in_r2scan": {"lattice_angstrom": [[7.693, 7.693, 0.0], [-7.693, 7.693, 0.0], [-1.102, 1.249, 40.462]], "species": ["Sn", "Sn", "Sn", "Sn", "Sn", "Sn", "Sn", "Sn", "Sn", "Sn", "Ca", "Sn", "Sn", "Ca", "Sn", "Sn", "Ca", "Sn", "Ca", "Ca", "Si", "Si", "Si", "Si", "Si", "Si", "Si", "Si", "Ca", "Si", "Si", "Si", "Si", "Si", "Si", "Si", "Si", "Si", "Si", "Si", "Si", "Si", "Si", "Si", "Si", "Si", "Si", "Si", "Si", "Si", "Si", "Si", "Si", "Si", "Si", "Si", "Si", "Si", "Si", "Si", "Si", "Si", "Si", "Si", "Si", "Si", "Si", "Si", "Si", "Si", "Si", "Si", "Si", "Si", "Si", "Si", "Si", "Si", "Si", "Si", "Si", "Si", "Si", "Si", "Si", "Si", "Si", "Si", "Si", "Si", "Si", "Si", "Si", "Si", "Si", "Si", "Si", "Si", "Si", "Si", "Si", "Si", "Si", "Si", "Si", "Si", "Si", "Si", "Si", "Si", "Si", "Si", "Si", "Si", "Si", "Si", "Si", "Si", "Si", "Si", "Si", "Si", "Si", "Si", "Si", "Si", "Si", "Si", "Si", "Si", "Si", "Si", "Si", "Si", "Si", "Si", "Si", "Si", "Si", "Si", "Si", "Si", "Si", "Si", "Si", "Si", "Si", "Si", "Si", "Ca", "Si", "Si", "Si", "Si", "Si", "Si", "Si", "Si", "Ca", "Ca", "Sn", "Ca", "Sn", "Sn", "Ca", "Sn", "Sn", "Ca", "Sn", "Sn", "Sn", "Sn", "Sn", "Sn", "Sn", "Sn", "Sn", "Sn", "Ca", "Sn", "Ca", "Sn", "Ca", "Sn", "Ca", "Sn", "Ca", "Sn", "Sn", "Sn", "Sn", "Sn", "Sn", "Sn", "Sn", "Sn", "Sn", "Sn", "Ca", "Sn", "Ca", "Sn", "Ca", "Sn", "Ca", "Sn", "Ca", "Sn"], "cartesian_positions_angstrom": [[3.286, 7.362, -15.081], [0.106, 13.764, -15.068], [-0.204, 5.828, -15.018], [6.229, 8.762, -14.992], [-3.095, 4.578, -14.956], [4.434, 4.233, -14.685], [1.464, 10.122, -14.934], [1.604, 2.771, -14.542], [-1.306, 8.844, -14.715], [-4.686, 7.349, -14.712], [3.923, 9.8, -12.988], [5.143, 6.627, -12.727], [-3.756, 9.586, -12.709], [-0.6, 11.6, -12.838], [-0.683, 3.386, -12.603], [2.572, 12.854, -12.647], [1.973, 5.537, -12.531], [0.722, 8.595, -12.23], [-1.967, 6.517, -12.262], [-7.233, 7.814, -12.192], [-0.024, 4.965, -10.206], [0.02, 12.886, -10.228], [3.88, 4.951, -10.171], [-3.844, 10.266, -10.125], [0.055, 10.32, -10.162], [-3.901, 5.162, -10.138], [-0.018, 2.526, -10.075], [3.857, 10.476, -10.128], [3.786, 7.734, -10.054], [-1.88, 9.729, -8.904], [1.895, 5.601, -8.903], [1.934, 2.002, -8.853], [-1.91, 5.673, -8.907], [-1.89, 13.318, -8.87], [1.889, 13.356, -8.835], [1.932, 9.81, -8.823], [-1.938, 2.063, -8.806], [-1.909, 7.701, -7.635], [1.89, 7.693, -7.603], [-5.764, 7.683, -7.59], [5.771, 7.682, -7.57], [1.925, 3.827, -7.385], [-1.929, 11.522, -7.387], [-1.933, 3.883, -7.371], [1.914, 11.575, -7.326], [0.014, 0.001, -6.178], [0.0, 3.853, -6.069], [3.847, 11.547, -6.05], [-3.833, 7.69, -6.196], [-3.847, 11.538, -6.069], [3.831, 7.686, -6.185], [-0.021, 7.692, -6.187], [-0.019, 11.541, -6.054], [0.0, 1.923, -4.76], [0.0, 5.77, -4.76], [-3.846, 5.77, -4.76], [-3.846, 9.616, -4.76], [3.846, 5.77, -4.76], [3.846, 9.616, -4.76], [0.0, 9.616, -4.76], [0.0, 13.462, -4.76], [-5.77, 5.77, -3.4], [1.923, 1.923, -3.4], [-1.923, 1.923, -3.4], [-1.923, 5.77, -3.4], [-1.923, 9.616, -3.4], [5.77, 5.77, -3.4], [1.923, 5.77, -3.4], [1.923, 9.616, -3.4], [-5.77, 7.693, -2.04], [1.923, 3.846, -2.04], [-1.923, 3.846, -2.04], [-1.923, 7.693, -2.04], [-1.923, 11.539, -2.04], [5.77, 7.693, -2.04], [1.923, 7.693, -2.04], [1.923, 11.539, -2.04], [3.846, 11.539, -0.68], [-3.846, 7.693, -0.68], [0.0, 0.0, -0.68], [0.0, 3.846, -0.68], [0.0, 7.693, -0.68], [0.0, 11.539, -0.68], [3.846, 3.846, -0.68], [3.846, 7.693, -0.68], [-3.846, 5.77, 0.68], [-3.846, 9.616, 0.68], [0.0, 1.923, 0.68], [0.0, 5.77, 0.68], [0.0, 9.616, 0.68], [0.0, 13.462, 0.68], [3.846, 5.77, 0.68], [3.846, 9.616, 0.68], [-1.923, 1.923, 2.04], [-1.923, 5.77, 2.04], [1.923, 13.462, 2.04], [-5.77, 9.616, 2.04], [1.923, 5.77, 2.04], [1.923, 9.616, 2.04], [-1.923, 9.616, 2.04], [5.77, 5.77, 2.04], [-1.923, 3.846, 3.4], [-1.923, 7.693, 3.4], [-5.77, 7.693, 3.4], [1.923, 3.846, 3.4], [1.923, 7.693, 3.4], [1.923, 11.539, 3.4], [-1.923, 11.539, 3.4], [5.77, 7.693, 3.4], [0.0, 0.0, 4.76], [0.0, 3.846, 4.76], [-3.846, 3.846, 4.76], [-3.846, 7.693, 4.76], [3.846, 3.846, 4.76], [3.846, 7.693, 4.76], [0.0, 7.693, 4.76], [0.0, 11.539, 4.76], [0.029, 1.924, 6.12], [0.02, 5.762, 6.124], [-3.884, 5.774, 6.122], [-3.871, 9.614, 6.122], [3.808, 5.763, 6.114], [3.795, 9.62, 6.115], [0.037, 9.617, 6.126], [0.031, 13.462, 6.119], [5.751, 9.615, 7.374], [-1.93, 13.439, 7.381], [-1.937, 5.764, 7.409], [-1.916, 9.61, 7.404], [1.917, 5.778, 7.556], [-5.765, 9.599, 7.56], [1.919, 13.442, 7.568], [1.92, 9.626, 7.583], [5.731, 7.682, 8.655], [-1.968, 3.828, 8.711], [-1.908, 11.53, 8.721], [-1.904, 7.69, 8.724], [1.931, 3.842, 8.942], [1.926, 7.69, 8.964], [-5.776, 7.665, 8.971], [1.91, 11.554, 9.007], [-0.155, 3.829, 10.16], [7.488, 7.704, 10.166], [3.958, 7.654, 10.178], [-3.695, 11.556, 10.211], [-3.751, 3.852, 10.259], [-3.681, 7.676, 10.238], [-0.092, 7.696, 10.218], [-0.125, 11.593, 10.252], [1.879, 1.882, 11.459], [-0.864, 1.929, 11.465], [-0.648, 5.743, 11.436], [4.454, 9.552, 11.495], [-0.731, 13.525, 11.506], [-0.643, 9.627, 11.473], [4.4, 5.777, 11.555], [-3.028, 9.637, 11.521], [-3.086, 5.754, 11.547], [1.695, 6.223, 13.536], [3.05, 11.48, 13.6], [0.973, 14.184, 13.6], [-3.637, 7.777, 13.897], [4.322, 8.268, 13.963], [-1.555, 5.027, 13.937], [-2.053, 12.808, 14.143], [-0.169, 9.629, 14.114], [2.841, 3.254, 14.168], [-0.32, 1.938, 14.341], [0.668, 11.997, 15.998], [2.114, 8.705, 16.001], [-0.977, 7.194, 15.958], [7.067, 7.133, 16.257], [-2.481, 10.194, 16.105], [4.862, 10.194, 16.306], [0.666, 4.221, 16.345], [-3.958, 5.556, 16.327], [3.406, 5.593, 16.367], [-5.584, 8.819, 16.416], [-1.829, 12.618, 18.449], [1.306, 14.177, 18.603], [-3.279, 8.014, 18.536], [-0.306, 9.608, 18.613], [2.648, 11.101, 18.593], [-1.901, 4.912, 18.604], [1.126, 6.605, 18.545], [4.288, 8.034, 18.605], [-0.358, 1.906, 18.543], [2.79, 3.395, 18.638], [6.752, 7.125, 20.846], [0.355, 11.73, 20.886], [-2.475, 10.276, 20.904], [-1.138, 7.066, 20.876], [-4.0, 5.661, 20.92], [5.018, 10.129, 20.872], [2.126, 8.719, 20.849], [3.52, 5.574, 20.915], [0.655, 4.13, 20.859], [-5.747, 8.603, 20.907], [-1.912, 12.582, 23.336], [1.172, 14.174, 23.21], [-3.488, 8.136, 23.202], [-0.331, 9.465, 23.179], [2.763, 11.15, 23.229], [-1.877, 4.982, 23.162], [1.159, 6.396, 23.271], [4.336, 7.966, 23.108], [-0.246, 2.004, 23.193], [2.778, 3.426, 23.084]]}}], "notes_on_the_results": {"notes": ["the search could add or remove atoms at the chemical potentials given, as if from a reservoir, and the interface energy includes what that gained; had the two crystals been their only source, with pure elements left over, the same cells would give 0.94 J/m², or less if those elements reacted in turn"]}, "run_times": ["structure search with the learned potential PET-MAD, 2 runs (157 to 208 atoms): 742 to 1,231 s each on 16 vCPUs (AMD EPYC).", "r²SCAN relaxation in our DFT code, 2 runs (157 to 208 atoms): 157 to 291 s each on 16 vCPUs (AMD EPYC).", "r²SCAN single point in our DFT code (157 atoms): 289 s on 16 vCPUs (AMD EPYC).", "r²SCAN single point in our DFT code (208 atoms): 241 s on 60 vCPUs (AMD EPYC)."]}